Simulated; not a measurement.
{"formula": "Cs2CuAuF8", "space_group": "Immm", "property": "band gap", "method": {"name": "HSE06, without phonons or spin–orbit coupling, but for the values that name the coupling", "program": "dft", "known_error": "In our one test on a compound with trivalent Cu, Ag or Au, the mixed-valent AgO, HSE06's gap was a few tenths of an eV narrower than the measured one, though it often overstates other metals' gaps between d levels."}, "notes": ["If this gap lies between the filled and the empty d levels of Au and Cu, HSE06 may overstate it, since in pyrite it sets such levels over 1 eV farther apart than GW does (Zhang and Jiang, 2021, Front. Chem. 9, 747972).", "The change that spin–orbit coupling makes to the gap is from HSE06 made self-consistent with it.", "Coordinates of k are in the reciprocal axes of the conventional cell."], "structure": {"cell": {"a": 5.336, "b": 6.448, "c": 12.482}, "sites": [["Cs", "4i", 0, 0, 0.2198], ["Cu", "2b", 0, 0.5, 0.5], ["Au", "2d", 0.5, 0, 0.5], ["F", "4g", 0, 0.2011, 0], ["F", "4j", 0.5, 0, 0.3449], ["F", "8l", 0, 0.3098, 0.3994]], "relaxed_in": "r²SCAN", "starting_structure": "a calculated one, made by putting other elements into a structure from the Materials Project or the Crystallography Open Database and relaxing it with the learned potential PET-OMat"}, "values": {"band_gap_eV": 3.49, "gap_type": "indirect, but nearly direct", "valence_top_at": "Γ", "conduction_bottom_at": "zone-boundary point k = (0, 0, 1)", "least_direct_gap_eV": 3.51, "least_direct_gap_at": "zone-boundary point k = (0.5, 0, 0.5)", "band_gap_with_spin_orbit_eV": 3.22, "least_direct_gap_with_spin_orbit_eV": 3.23}, "ground_state": {"method": "r²SCAN", "program": "dft", "energy_above_hull_meV_per_atom": 26, "band_gap_eV": 1.76, "band_gap_with_spin_orbit_eV": 1.48, "magnetic_order": "none"}, "notes_on_the_results": {"notes": ["In hindsight, the test on AgO probably shows no error of HSE06's."]}, "run_times": {"this_property": ["HSE06 single point with band energies, 2 runs (12 atoms): 13 s (16 k-points, bands at 1 k-point) and 26 s (48 k-points, bands at 2 k-points) on 16 vCPUs (Intel Xeon).", "HSE06+SOC single point with band energies (12 atoms, 16 k-points, bands at 1 k-point): 59 s on 16 vCPUs (Intel Xeon).", "Together these used 26 vCPU-minutes."]}}